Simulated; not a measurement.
{"formula": "Co4RhIr3", "space_group": "C2/m", "property": "plasma frequency and Fermi velocity", "method": {"name": "r²SCAN", "program": "The DFT code and BoltzTraP2 26.3.1", "known_error": "In our tests on 28 metals, its plasma frequencies missed the measured ones by 13% in the median and were mostly too high, most of all in the magnets Fe and FeSn, at 1.7 and 2.6 times the measured."}, "notes": ["BoltzTraP2 interpolated the bands from 2085 irreducible k-points. The sums over the Fermi surface are at 300 K, without spin–orbit coupling. The plasma frequency is Drude's, unscreened. All electrons are taken to have one mean free path λ, which isn't calculated. Correlations that make electrons heavier are left out.", "These are the figures of the magnetic order that is given, and can change much with that order.", "The remaining notes are on the crystal's structure and ground state.", "r²SCAN puts the magnetic metals Cr, Fe and Co too low in energy beside many of their compounds, so one that has been made can seem unstable, most of all where that element is among its competing phases.", "r²SCAN can give a metal moments that are too large, or that the real one lacks, and can choose the wrong order."], "caution": "The crystal's structure or ground state is in some doubt; see the notes after the results.", "structure": {"cell": {"a": 16.957, "b": 2.648, "c": 4.532, "beta": 94.65}, "sites": [["Co", "4i", 0.1279, 0, 0.3729], ["Co", "4i", 0.2515, 0, 0.733], ["Rh", "2a", 0, 0, 0], ["Ir", "2d", 0, 0.5, 0.5], ["Ir", "4i", 0.3686, 0, 0.1271]], "relaxed_in": "r²SCAN", "starting_structure": "a calculated one from the Alexandria database"}, "values": {"plasma_frequency_eV": 4.3, "rms_fermi_velocity_1e5_m_per_s": 2.89, "resistivity_times_mean_free_path_1e-16_ohm_m2": 8.46, "lowest_plasma_frequency_eV": 2.48, "highest_plasma_frequency_eV": 5.5, "resistivity_times_mean_free_path_along_best_axis_1e-16_ohm_m2": 5.51, "resistivity_times_mean_free_path_along_worst_axis_1e-16_ohm_m2": 21.3}, "ground_state": {"method": "r²SCAN", "program": "dft", "energy_above_hull_meV_per_atom": 76, "magnetic_order": "antiferromagnetic", "kind_of_order_is_decided_in_this_method": false}, "notes_on_the_results": {"notes": ["The plasma frequency is 5.50 eV along b, 4.36 at 2° from c and 2.48 at 2° from the normal to the bc plane, with a root mean square of 4.30. On their own k-mesh, these sums have 1.07 states per eV and atom at the Fermi level.", "The resistivity times λ is 5.51 × 10⁻¹⁶ Ω m² along b, 7.93 along c and 21.3 normal to the bc plane, with a harmonic mean of 8.46.", "The remaining notes are on the crystal's structure and ground state.", "The magnetic order is undecided, since the lowest states are too close to rank with confidence."]}, "run_times": {"this_property": ["r²SCAN single point with band energies, 18 runs (16 atoms, 480 k-points, spin-polarised): from 46 s (bands at 108 k-points) to 2.6 min (bands at 298 k-points) on 16 vCPUs, summing to 29 min.", "BoltzTraP2, band interpolation and Boltzmann transport, 4 runs (16 atoms, 46 bands): from 6 s (108 irreducible k-points) to 44 s (2,085 irreducible k-points) on 4 vCPUs (AMD EPYC), summing to 74 s.", "Together these used 7.8 vCPU-hours."]}}